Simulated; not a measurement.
{"formula": "Ba5Bi2O10", "space_group": "Cc", "property": "point defect", "of": {"defect": "Ba vacancy", "site": ["Ba", "4a", 0.0226, 0.3175, 0.8951]}, "method": {"name": "r²SCAN supercell at one k-point, searched from several starting structures in PBEsol, corrected for its size, and set against HSE06's band edges", "program": "VASP 6.6.1, with our DFT code for the band edges and the permittivity, and pydefect 0.10.1 for the correction"}, "notes": ["Only the nearest neighbours are listed, so longer bonds may be left out.", "The remaining notes are on the crystal's structure and ground state.", "The gap in r²SCAN is typically 20 to 30% too narrow, by our tests."], "caution": "Some of these results are doubtful; see the notes after them.", "structure": {"cell": {"a": 6.254, "b": 10.869, "c": 18.474, "beta": 88.55}, "sites": [["Ba", "4a", 0, 0.0088, 0], ["Ba", "4a", 0.0223, 0.0145, 0.7442], ["Ba", "4a", 0.0226, 0.3175, 0.8951], ["Ba", "4a", 0.0475, 0.3409, 0.3507], ["Ba", "4a", 0.505, 0.1685, 0.6235], ["Bi", "4a", 0.0241, 0.3473, 0.7042], ["Bi", "4a", 0.4951, 0.1716, 0.0416], ["O", "4a", 0.0899, 0.4811, 0.2439], ["O", "4a", 0.182, 0.2136, 0.4779], ["O", "4a", 0.2532, 0.3829, 0.6112], ["O", "4a", 0.2119, 0.2353, 0.0032], ["O", "4a", 0.2562, 0.2541, 0.7586], ["O", "4a", 0.2699, 0.1843, 0.2745], ["O", "4a", 0.3157, 0.067, 0.1256], ["O", "4a", 0.4463, 0.4184, 0.3729], ["O", "4a", 0.5182, 0.0174, 0.9781], ["O", "4a", 0.4655, 0.3077, 0.132]], "relaxed_in": "r²SCAN", "starting_structure": "a guess, made by putting other elements into another crystal's structure, and relaxing or resizing it with learned potentials"}, "values": {"stable_charges": null, "transition_levels": null, "formation_energy_with_fermi_level_at_valence_band_top_eV": null, "formation_energy_with_fermi_level_in_mid_gap_eV": null}, "ground_state": {"method": "r²SCAN", "program": "our DFT code", "energy_above_hull_meV_per_atom": 5, "magnetic_order": "none"}, "notes_on_the_results": {"notes": ["Charges from +2 to −2 were calculated, in a supercell of 102 atoms whose images lie 10.8 Å apart. There, at one mean-value k-point, away from Γ, VASP relaxed 43 defect structures with PBEsol, and then, with r²SCAN, the best at each charge that the defect held. A relaxation stops, often at its first step in the second functional, once it is predicted to gain under 4 meV more in the first or 8 meV in the second, and that gain is counted. One that runs out of steps may have up to 50 meV left. The size correction (after Kumagai and Oba) uses a static permittivity of 18 to 23 by axis. Of three sites it is on the one that is lowest at a charge of −2, by 0.93 and 1.14 eV in PBEsol. Its other charges were started only there, and on another site its levels may differ. Of the five sites that Ba has, only three were calculated.", "The band edges are HSE06's, by our DFT code, 2.8 eV apart. Aligned by the mean electrostatic potential, HSE06's valence-band top lies 0.71 eV below r²SCAN's, and its conduction-band bottom 0.28 eV above r²SCAN's, whose gap is 1.80 eV with the supercell's settings. These values leave out spin–orbit coupling, which widens the ground state's gap by 0.02 eV. Unless it is said below, a deep level stays put while those edges move, so its depth changes by that edge's shift.", "The defect's levels aren't settled, since at a charge of 0 a run didn't finish or didn't settle.", "The study goes on without counting those runs of the defect, so none of the numbers below is settled. That leaves no calculated state at a charge of 0, though one there may be stable. It may lie far lower, so any formation energy below may be far too high, and any charge beyond those that were calculated is a guess. As the Fermi level rises through the gap, the defect's charge goes from +1 to −2. (+1/−2) isn't settled: at a charge of 0, a state that holds its hole may be missing. The charge of +1 may not be stable at all, since the state at a charge of 0 may lie lower.", "At a charge of −2, its 6 nearest O (at first 2.51 to 2.97 Å away) move by up to 0.8 Å outwards and 0.1 Å inwards. At a charge of +1, with one unpaired electron and 79% of the atoms' spin on one O, one O atom nearby moves 1.4 Å, and then has 1 O at 1.49 Å, while one other O atom moves 0.7 Å.", "Formation energy, not settled: 1.78 eV with the Fermi level in mid-gap (1.31 eV at the valence-band top and −1.01 eV at the conduction-band bottom), with a chemical potential, counted from the element at 0 K, of −4.49 eV for Ba, in equilibrium with solid BaO from the Materials Project, solid Ba₄Bi₂O₉ (structure by analogy) and solid Ba₂BiO₄ (structure by analogy). By these energies the crystal can't form from O₂ at 1000 K and 1 bar (−1.10 eV for O), so, of the growths that its competing phases allow, the one that needs the least of that gas is taken, whether or not it is the best. Where the energy is below zero, the defect would form until it had moved the Fermi level. These energies put the crystal 5 meV per atom above its competing phases of other formulas, which is within the functional's error, so it is taken as level with them, which narrows the chemical potentials' range or fixes them.", "At a charge of −1 the defect can capture an electron from the conduction-band bottom, which frees 1.72 eV. Its luminescence isn't settled, since its levels aren't, so these numbers are only for information. The atoms then move, by 4.4 amu^½ Å in mass-weighted distance, and give 0.64 eV to phonons, so the emission peaks at 1.07 eV. Of that relaxation, 0.24 eV is the correction for the cell's size, mostly for the ions' polarisation beyond it. The motion and its forces are only those within the cell. By the forces that set off that motion, the phonons' mean energy is 38 meV, and so the Huang–Rhys factor is 17. That makes the band 0.37 eV wide at half its height in the cold, and 0.46 eV at 300 K. The two states' parabolas cross 0.45 eV up, which is the classical barrier to capture without light. Any error in HSE06's gap passes into these energies. This capture is at the level (−1/−2), 1.07 eV above the valence-band top and 1.72 eV below the conduction-band bottom. That isn't among the levels above, since the state at a charge of −1 misses being stable by 0.02 eV where it comes nearest. In that state, with one unpaired electron and 88% of the atoms' spin on two O, one O atom nearby moves 1.0 Å away from the site, and then has 4 Ba at 2.57 to 2.78 Å and 2 O at 2.99 to 3.08 Å.", "At a charge of +2 and 0 at least one starting structure didn't settle, or rearranged the whole cell, and is left out. At a charge of 0 or above, the vacancy's holes can bond the anions around it in many ways. So further starting structures brought those anions together, or moved one towards the empty site. The most promising new structures, if any, were also relaxed in r²SCAN, and count where it finds them clearly lower. A still lower one isn't ruled out.", "These further numbers aren't settled. By r²SCAN's own states, at +2, +1, −1 and −2, (+1/−2) lies 1.09 eV above the valence-band top.", "The remaining notes are on the crystal's structure and ground state.", "The crystal's relaxation moved far from the starting structure."], "on_the_method": {"known_error": "This sort of defect wasn't checked systematically, but donors' levels deeper than 0.1 eV were 0.4 eV from measured ones on average, and anion vacancies' 0.6 eV; formation energies were 0.5 eV off for Schottky and Frenkel pairs, nearly all in halides, and a like calculation of neutral oxygen vacancies was 0.8 eV off."}}, "run_times": {"this_property": ["Our DFT code, r²SCAN single point (34 atoms, 16 k-points): 43 s on 4 vCPUs (Intel Xeon).", "Our DFT code, HSE06 single point with band energies (34 atoms, 16 k-points, bands at 1 k-point): 4.3 min on 32 vCPUs (Intel Xeon).", "Our DFT code, r²SCAN single point with band energies (34 atoms, 30 k-points, bands at 4 k-points): 26 s on 16 vCPUs (Intel Xeon).", "Our DFT code, r²SCAN DFPT Γ-point phonons, permittivity and Born charges with their ground state (34 atoms, 30 k-points, further k-points of its own for the field's response): 3.1 min on 16 vCPUs (AMD EPYC).", "pydefect, finite-size charge corrections, 19 runs: 1 to 4 s each on 4 vCPUs, summing to 41 s.", "Its runs, timed or not, include those on the perfect crystal, and any on an element, but not those behind its hull of competing phases."]}}